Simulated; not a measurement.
{"formula": "Rb3Na2TlBi2", "space_group": "P3m1", "property": "electric field gradients and quadrupole couplings", "method": {"name": "r²SCAN+rVV10", "program": "dft", "known_error": "In our tests on 74 crystals, 83 quadrupole couplings of various elements lay typically 10% from the measured ones, and within 25% four times in five, though small ones can be far off."}, "notes": ["The gradients are for atoms at rest. Vzz is the tensor's principal value of largest size. A coupling is the size of eQVzz/h, for the isotope's tabulated quadrupole moment Q (Stone, IAEA, INDC(NDS)-0833, 2021, and for Bi arXiv:2503.19488). A site's number counts its element's sites in the structure's order. The gradients are calculated with harder PAW data than usual, which can change the gradients at elements other than Bi by about a tenth.", "Spin–orbit coupling is left out, which can move the gradients at and beside Tl and Bi. In our tests it moved some heavy elements' by next to nothing, and Bi's in Bi₂Se₃ by over half.", "The remaining notes are on the crystal's structure and ground state.", "The ground state's two gaps alone don't show whether spin–orbit coupling has inverted the bands.", "Without spin–orbit coupling, the gap in r²SCAN+rVV10 of a compound of Pb, Bi or Po can be far wider than the real one, as it is in PbTe and Bi₂Te₃.", "With spin–orbit coupling a gap in r²SCAN+rVV10 is usually too narrow, unless the bands are inverted, so it needn't be nearer the real one than the gap without."], "structure": {"cell": {"a": 5.643, "c": 11.551}, "sites": [["Rb", "1a", 0, 0, 0], ["Rb", "1a", 0, 0, 0.3346], ["Rb", "1b", "1/3", "2/3", 0.5161], ["Na", "1c", "2/3", "1/3", 0.1638], ["Na", "1c", "2/3", "1/3", 0.7201], ["Tl", "1b", "1/3", "2/3", 0.8326], ["Bi", "1a", 0, 0, 0.6819], ["Bi", "1b", "1/3", "2/3", 0.1699]], "relaxed_in": "r²SCAN+rVV10", "starting_structure": "a calculated one from the Open Quantum Materials Database"}, "values": {"sites": {"Rb1": {"Vzz_1e21_V_per_m2": -1.39, "asymmetry": 0.0, "isotope": "87Rb", "quadrupole_coupling_size_MHz": 4.5, "highest_NQR_line_MHz": 2.25}, "Rb2": {"Vzz_1e21_V_per_m2": 0.147, "asymmetry": 0.0, "isotope": "87Rb", "quadrupole_coupling_size_MHz": 0.475, "highest_NQR_line_MHz": 0.238}, "Rb3": {"Vzz_1e21_V_per_m2": -2.3, "asymmetry": 0.0, "isotope": "87Rb", "quadrupole_coupling_size_MHz": 7.41, "highest_NQR_line_MHz": 3.71}, "Na1": {"Vzz_1e21_V_per_m2": 1.78, "asymmetry": 0.0, "isotope": "23Na", "quadrupole_coupling_size_MHz": 4.46, "highest_NQR_line_MHz": 2.23}, "Na2": {"Vzz_1e21_V_per_m2": 1.48, "asymmetry": 0.0, "isotope": "23Na", "quadrupole_coupling_size_MHz": 3.72, "highest_NQR_line_MHz": 1.86}, "Tl": {"Vzz_1e21_V_per_m2": 0.077, "asymmetry": 0.0}, "Bi1": {"Vzz_1e21_V_per_m2": -9.96, "asymmetry": 0.0, "Vzz_axis": "along c (towards a neighbouring Rb)", "isotope": "209Bi", "quadrupole_coupling_size_MHz": 102, "highest_NQR_line_MHz": 16.9}, "Bi2": {"Vzz_1e21_V_per_m2": 23.8, "asymmetry": 0.0, "Vzz_axis": "along c", "isotope": "209Bi", "quadrupole_coupling_size_MHz": 243, "highest_NQR_line_MHz": 40.5}}}, "ground_state": {"method": "r²SCAN+rVV10", "program": "dft", "energy_above_hull_meV_per_atom": 45, "magnetic_order": "none"}, "notes_on_the_results": {"notes": ["By Löwdin's projections, Bi1's p orbital along the axis of Vzz holds 1.45 electrons, and the two across it 1.37 each on average; Bi2's p orbital along the axis of Vzz holds 1.43 electrons, and the two across it 1.57 each on average. These counts move charge from anions to cations, so they compare only between sites with like neighbours, and to about 0.03 electron. In our tests an imbalance of under 0.2 electron followed the gradient poorly."]}, "run_times": {"this_property": ["r²SCAN+rVV10 single point with electric field gradients (8 atoms, 196 k-points, 800 eV cutoff): 69 s on 4 vCPUs (Intel Xeon).", "r²SCAN+rVV10 single point (8 atoms, 196 k-points): 25 s on 4 vCPUs (Intel Xeon).", "Together these used 6.3 vCPU-minutes."]}}